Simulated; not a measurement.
{"formula": "TlCdVF6", "space_group": "Imma", "property": "Bader charges", "method": {"name": "r²SCAN+U (U = 1 eV on V), with Bader's analysis of the density", "program": "our DFT code", "known_error": "In our tests on over 100 crystals, our DFT code's and VASP's mean charges of an element differed by 0.01 e in the median, and by about 0.3 e at most, in perchlorates, where our DFT code's match a calculation with all the electrons."}, "notes": ["A Bader charge is not an oxidation state: in a salt it's usually smaller, and in an alloy it also counts how the atoms share the space.", "Our own script averages the atoms' charges, and gives any maximum of the density on a bond between two like atoms of a non-metal or metalloid to those atoms.", "The values leave out spin–orbit coupling.", "The remaining notes are on the crystal's structure and ground state.", "In our tests on five chlorides and bromides, the gap in r²SCAN with a U was up to 1.5 eV too narrow. We have tested no fluoride, whose gap may be several eV too narrow.", "r²SCAN+U can choose the wrong magnetic order, or give one to a crystal that really has none."], "caution": "The crystal's structure or ground state is in some doubt; see the notes after the results.", "structure": {"cell": {"a": 7.371, "b": 7.426, "c": 10.153}, "sites": [["Tl", "4e", 0, 0.25, 0.6479], ["Cd", "4c", 0.25, 0.25, 0.25], ["V", "4a", 0, 0, 0], ["F", "4e", 0, 0.25, 0.3594], ["F", "4e", 0, 0.25, 1.0655], ["F", "16j", 0.1833, -0.0255, 0.1314]], "relaxed_in": "r²SCAN+U (U = 1 eV on V)", "starting_structure": "a calculated one from the Alexandria database"}, "values": {"mean_charges_e": {"Tl": 0.92, "Cd": 1.52, "V": 2.11, "F": -0.76}, "mean_basin_volumes_Å3": {"Tl": 30.6, "Cd": 14.4, "V": 7.8, "F": 14.3}}, "ground_state": {"method": "r²SCAN+U", "program": "our DFT code", "energy_above_hull_meV_per_atom": 32, "magnetic_order": "antiferromagnetic", "kind_of_order_is_decided_in_this_method": false}, "notes_on_the_results": {"notes": ["The remaining notes are on the crystal's structure and ground state.", "The crystal's relaxation moved far from the starting structure.", "The magnetic order is undecided, since the lowest states are too close to rank with confidence.", "The gap depends on the order: in r²SCAN+U and on the same k-points, another state, with a net moment of 2.0 μB per formula unit, has a gap that is 0.07 eV narrower."]}, "run_times": {"this_property": ["Our DFT code, r²SCAN+U single point with Bader charges (36 atoms, 64 k-points, spin-polarised): 3.6 min on 16 vCPUs (Intel Xeon)."]}}